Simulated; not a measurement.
{"formula": "Sr3AsBrCl2", "space_group": "P4/mmm", "property": "spin–orbit splittings at the band edges", "method": {"name": "r²SCAN with spin–orbit coupling", "program": "dft", "known_error": "In our tests on 11 semiconductors with no atom heavier than tellurium, r²SCAN's split-off energies were typically 5% under the measured ones (in Carrier and Wei, arXiv:cond-mat/0403409), while its gaps are usually too narrow, and its spin splittings have had only one test against measurement (Sakano et al., arXiv:1205.3005)."}, "notes": ["The bands, and so the gap, were made self-consistent with spin–orbit coupling, with no atom moved.", "The crystal has an inversion, which with time reversal keeps every level twofold, so no band's spins are split.", "The remaining notes are on the crystal's structure and ground state.", "The gap in r²SCAN+rVV10 is typically 20 to 30% too narrow, by our tests."], "structure": {"cell": {"a": 6.149, "c": 6.033}, "sites": [["Sr", "1a", 0, 0, 0], ["Sr", "2e", 0, 0.5, 0.5], ["As", "1b", 0, 0, 0.5], ["Br", "1d", 0.5, 0.5, 0.5], ["Cl", "2f", 0, 0.5, 0]], "relaxed_in": "r²SCAN+rVV10", "starting_structure": "a calculated one from the Open Quantum Materials Database"}, "values": {"r²SCAN_gap_without_the_coupling_eV": 1.81, "r²SCAN_gap_with_the_coupling_eV": 1.77, "valence_top_at": "Γ", "conduction_bottom_at": "Γ", "valence_split_off_energy_eV": 0.19, "valence_spin_splitting_meV": 0, "valence_spin_splitting_coefficient_α_eV_Å": 0, "conduction_spin_splitting_meV": 0, "conduction_spin_splitting_coefficient_α_eV_Å": 0}, "ground_state": {"method": "r²SCAN+rVV10", "program": "dft", "energy_above_hull_meV_per_atom": 22, "magnetic_order": "none"}, "notes_on_the_results": {"notes": ["Without the coupling, the valence edge at Γ has three levels within 52 meV. With it, the second pair of levels there lies 27 meV lower than the first, and the third 211 meV lower. That fits one threefold level which the crystal field has split, with a split-off energy of 193 meV, though the levels' orbitals weren't examined.", "Without the coupling, the conduction edge at Γ has three levels within 105 meV. With it, the second pair of levels there lies 105 meV higher than the first, and the third 105 meV higher. The closest fit to one threefold level has a split-off energy of under 1 meV. That doesn't count as a value, since unrelated levels can fit so small an energy by chance."]}, "run_times": {"this_property": ["r²SCAN single point, 2 runs (7 atoms): 6 s (36 k-points) and 9 s (180 k-points) on 4 vCPUs (Intel Xeon).", "r²SCAN single point with band energies, 2 runs (7 atoms, 36 k-points): 5 s (bands at 3 k-points) and 12 s (bands at 54 k-points) on 4 vCPUs (Intel Xeon).", "r²SCAN+SOC single point with band energies (7 atoms, 36 k-points, with a search for the band edges over many further k-points): 10 s on 16 vCPUs (Intel Xeon).", "Together these used 4.8 vCPU-minutes."]}}